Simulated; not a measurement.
{"formula": "BeH2", "space_group": "Ibam", "property": "the cohesive energy, and the share of it that comes from correlation", "method": {"name": "AFQMC on cohesion, starting from the crystal as relaxed in r²SCAN", "program": "Our DFT code; VASP 6.6.1", "as_run": ["Our DFT code calculated the energy by auxiliary-field quantum Monte Carlo (AFQMC) for the structure that r²SCAN relaxed, in a supercell of 54 atoms at one k-point, with a basis made from PBEsol's orbitals. VASP carried it to the infinite crystal by the random-phase approximation (RPA) on Hartree–Fock orbitals."], "by_quantity": ["cohesive energy: AFQMC"], "in_general": "Auxiliary-field quantum Monte Carlo (AFQMC), without a constraint, in a supercell of up to 168 electrons, carried to the infinite crystal by Hartree–Fock and the random-phase approximation (RPA). It leaves out vibrations and spin–orbit coupling. Our DFT code does the random walk, with harder atomic datasets than a ground state's, at their own cutoff. VASP gives Hartree–Fock and the RPA. Our own scripts choose the supercells, extrapolate in the basis and the k-mesh, and add the parts.", "caveats": ["The error is judged from tests against measurements, the walk's noise and the supercell's shape."]}, "notes": ["Our DFT code calculated the energy by auxiliary-field quantum Monte Carlo (AFQMC) for the structure that r²SCAN relaxed, in a supercell of 54 atoms at one k-point, with a basis made from PBEsol's orbitals. VASP carried it to the infinite crystal by the random-phase approximation (RPA) on Hartree–Fock orbitals.", "The error is judged from tests against measurements, the walk's noise and the supercell's shape. Much of it cancels between two forms of one formula, whose corrections have differed by about 0.02 eV per atom in our runs. The walk had 234 orbitals, and was carried to a complete basis by walking with more for each electron in a cell of 18 atoms."], "caution": "Some of these results are doubtful; see the notes after them.", "values": {"cohesive_energy_by_AFQMC_in_eV_per_atom": 2.86, "correction_by_AFQMC_to_the_cohesive_energy_in_eV_per_atom": -0.05, "share_of_the_cohesive_energy_that_comes_from_correlation_in_%": 21}, "structure": {"cell": {"a": 4.102, "b": 8.953, "c": 7.635}, "sites": [["Be", "4a", 0, 0, 0.25], ["Be", "8j", 0.1225, 0.1681, 0], ["H", "8j", 0.2228, 0.8109, 0], ["H", "16k", 0.2252, 0.0883, 0.1518]], "relaxed_in": "r²SCAN", "starting_structure": "a measured one from the Crystallography Open Database"}, "notes_on_the_results": {"notes": ["Cohesive energy by AFQMC: 2.86 ± 0.06 eV per atom, from free atoms that are calculated in the same way, without zero-point motion.", "r²SCAN itself gives 2.91 eV per atom, so the correction by AFQMC is −0.05 ± 0.06.", "That correction is no more than its error, so it doesn't settle whether the two methods disagree.", "On the same structure, Hartree–Fock gives 2.27 eV per atom, and with the RPA's correlation on its orbitals it gives 2.78. The walk adds 0.08 to that, since the RPA overstates the free atoms' correlation more than the crystal's. So correlation gives 21 ± 1% of the cohesive energy."], "on_the_method": {"uncertainty_of_the_calculation": {"cohesive energy": "0.06 eV per atom"}}}, "run_times": {"this_calculation": ["Our DFT code, PBEsol ground state (18 atoms, 36 k-points): 2 s on 4 vCPUs (AMD EPYC).", "Our DFT code, free-projection AFQMC energy with its PBEsol orbitals (54 atoms, 1 k-point, 72 correlated electrons, 234 orbitals, statistical error of 0.2 meV per atom): 24 min on 32 vCPUs (Intel Xeon).", "Our DFT code, free-projection AFQMC energy with its PBEsol orbitals, 3 runs (18 atoms, 1 k-point, 24 correlated electrons): from 79 s (78 orbitals, statistical error of 0.3 meV per atom) to 13 min (276 orbitals, statistical error of 0.3 meV per atom) on 16 vCPUs, summing to 19 min."]}}